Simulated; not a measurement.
{"molecule": "TiCl(OH)3", "what": "The cross section and rate for the ionisation of chlorotrihydroxotitanium by electrons, with its polarisability, in the gas", "formula": "H3ClO3Ti", "ligands": {"OH": "hydroxo"}, "about": "Each species is calculated as one molecule in vacuum, in its lowest form found. Molecules are chosen to fill series, and some have never been made.", "series": ["The ions of MCl(OH)3, in the gas", "The ions of Ti(OH)3X, in the gas", "The ions of TiClX3, in the gas", "The ions of TiCl₄₋ₙ(OH)ₙ, in the gas", "The ions of TiCl(OH)ₙ, in the gas"], "method": {"structure": "The lowest form found of the neutral, a singlet, from starts that the learned potential OrbMol-v2 proposed. It was relaxed in ωB97X-D3(BJ), in PySCF.", "cross_section": "The binary-encounter-Bethe (BEB) model of Kim and Rudd (Phys. Rev. A 50, 3954), a formula with no fitted constant, on the binding and kinetic energies of Hartree–Fock orbitals from PySCF 2.15.1. Those are in def2-TZVP. The level with the largest share (94%) of the orbital that ωB97X-D3(BJ)'s ion lacks is moved to ωB97M-V's vertical ionisation energy, as is any that lies above that, and the others keep Hartree–Fock's energies, which are often too deep. The rates depend strongly on those levels, so they're rougher than the peak. It's the total over all the ions that a collision gives, but leaves out excitation followed by autoionisation. Orbitals of like energies are listed together. Atoms beyond Ne have that basis uncontracted, and SBKJC core potentials, after Huo and Kim (Chem. Phys. Lett. 319, 576). Ionisation from those cores is left out.", "on_G₀W₀'s_levels": "The same sum, on ωB97X-D3(BJ)'s orbitals in that basis, with their binding energies from PySCF's G₀W₀ (density-fitted, by analytic continuation), and with no level moved. Each estimates a band of the photoelectron spectrum, without spin–orbit coupling, though beyond about 20 eV a real band often breaks up into satellites. Levels that DFT puts deeper than 40 eV only keep DFT's energies, and are marked so. A level's make-up is Löwdin's, in the free atoms' orbitals.", "dipole_and_polarisability": "ωB97M-V without its VV10 term, in PySCF, with all electrons in x2c-TZVPPall and diffuse functions. The polarisability is the electronic part alone, from the dipole in small static fields."}, "checks_against_measurements": ["On 1 measured peak cross section of a transition metal's compound, BEB on Hartree–Fock's levels is off by 0.30 Å² (2.0%), but that is too few to judge. BEB on G₀W₀'s levels is off by 9.7%.", "The rates, and the cross sections away from the peak, aren't checked.", "On 23 measured first photoelectron bands of transition metals' compounds (mostly closed shells), G₀W₀ is off by a mean of 0.25 eV (2.6%) and at most 0.7 eV, which passes the limit of 5% that was set beforehand. Their deeper levels aren't checked.", "On 16 measured polarisabilities (of hydrides, halides, three metallocenes and OsO4), ωB97M-V is off by a mean of 0.31 Å³ (3.6%), which passes the limit of 6% that was set beforehand, as do its trends. It had no case like this one, so this counts as unchecked."], "vertical_ionisation_energy_eV": {"ωB97M-V": 11.09, "PBE0-D3(BJ)": 10.84, "r²SCAN-D4": 10.59, "B2GP-PLYP-D3(BJ)": 10.99, "CCSD(T)": 11.07}, "Hartree–Fock_orbitals_[binding_eV,kinetic_eV,electrons]": [[12.1, 26.8, 4, "moved to the ionisation energy"], [13.6, 29.4, 2], [14.3, 58.3, 6], [14.7, 55.7, 2], [15.3, 60.2, 4], [19.1, 56.4, 6], [28.6, 15.8, 2], [35.9, 75.6, 6], [53.9, 66.1, 6], [84.3, 37.7, 2], [559.8, 794.4, 6]], "BEB_cross_section_Å²": {"12 eV": 0.207, "15 eV": 1.07, "20 eV": 3.42, "30 eV": 7.0, "50 eV": 10.2, "70 eV": 11.2, "100 eV": 11.3, "200 eV": 9.45, "500 eV": 5.81, "1000 eV": 3.59}, "its_peak": {"eV": 86, "Å²": 11.3}, "BEB_rate_coefficient_for_Maxwellian_electrons_m³_per_s": {"kT = 2 eV": {"value": 1.6e-16, "with_the_methods'_highest_and_lowest_ionisation_energies": [1.6e-16, 2.1e-16]}, "kT = 3 eV": {"value": 1.6e-15, "with_the_methods'_highest_and_lowest_ionisation_energies": [1.6e-15, 1.9e-15]}, "kT = 5 eV": {"value": 1.2e-14, "with_the_methods'_highest_and_lowest_ionisation_energies": [1.2e-14, 1.3e-14]}, "kT = 10 eV": {"value": 6.9e-14, "with_the_methods'_highest_and_lowest_ionisation_energies": [6.9e-14, 7.3e-14]}}, "on_G₀W₀'s_levels": {"G₀W₀_levels_[binding_eV,kinetic_eV,electrons,make-up]": [[11.2, 30.7, 4, "82% Cl 3p"], [12.3, 64.7, 2, "95% O 2p"], [12.4, 33.4, 2, "74% Cl 3p"], [12.8, 55.8, 6, "76% O 2p"], [13.3, 62.2, 4, "78% O 2p"], [17.3, 59.3, 6, "70% O 2p"], [23.7, 16.1, 2, "91% Cl 3s"], [30.8, 76.3, 6, "74% O 2s"], [46.0, 64.9, 6, "97% Ti 3p", "DFT's"], [71.2, 37.0, 2, "97% Ti 3s", "DFT's"], [523.4, 793.8, 6, "100% O 1s", "DFT's"]], "BEB_cross_section_Å²": {"12 eV": 0.163, "15 eV": 1.64, "20 eV": 4.45, "30 eV": 8.42, "50 eV": 12.0, "70 eV": 13.0, "100 eV": 13.0, "200 eV": 10.8, "500 eV": 6.6, "1000 eV": 4.07}, "its_peak": {"eV": 84, "Å²": 13.1}, "BEB_rate_coefficient_for_Maxwellian_electrons_m³_per_s": {"kT = 2 eV": 2.1e-16, "kT = 3 eV": 2.1e-15, "kT = 5 eV": 1.5e-14, "kT = 10 eV": 8.4e-14}, "agreement": "Its first level, at 11.20 eV, is 1% above ωB97M-V's vertical ionisation energy without its spin–orbit shift. Its peak is 16% above that on Hartree–Fock's levels, and its rate at kT = 3 eV is 31% above theirs."}, "in_ωB97M-V": {"dipole_moment_D": 3.59, "mean_polarisability_Å³": 9.49}, "atoms_in_ωB97X-D3(BJ)_Å": "Ti 0.000 0.000 0.000; Cl 0.588 -0.386 2.109; O -1.768 0.209 -0.094; H -2.474 -0.345 -0.433; O 0.806 1.481 -0.580; H 0.486 2.364 -0.775; O 0.492 -1.381 -1.015; H 1.166 -1.487 -1.689", "run_times": ["ωB97X-D3(BJ) relaxations of a neutral species, with its vibrations, and its single points in four functionals and with spin–orbit coupling, and its ions at that structure, its Hartree–Fock orbitals and its dipole in small fields, in PySCF (8 atoms): 635 s on 4 vCPUs (AMD EPYC).", "ωB97X-D3(BJ) single points of a neutral and its cation, with the neutral's Hartree–Fock orbitals and G0W0 levels, in PySCF (8 atoms): 79 s on 4 vCPUs (Intel Xeon)."]}